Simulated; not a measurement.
{"molecule": "TiEtCl2", "what": "The cross section and rate for the ionisation of dichloro(ethyl)titanium by electrons, with its polarisability, in the gas", "formula": "C2H5Cl2Ti", "ligands": {"Et": "ethyl"}, "about": "Each species is calculated as one molecule in vacuum, in its lowest form found. Molecules are chosen to fill series, and some have never been made.", "note": "TiEtCl2 has 1 further Ti–C contact at a bonding distance (2.44 Å) and 1 further Ti–H contact at a bonding distance (2.06 Å).", "series": ["The ions of MEtCl2, in the gas", "The ions of TiCl2X, in the gas", "The ions of TiEtClₙ, in the gas"], "method": {"structure": "The lowest form found of the neutral, a doublet, from starts that the learned potential OrbMol-v2 proposed. It was relaxed in ωB97X-D3(BJ), in PySCF.", "cross_section": "The binary-encounter-Bethe (BEB) model of Kim and Rudd (Phys. Rev. A 50, 3954), a formula with no fitted constant, on the binding and kinetic energies of Hartree–Fock orbitals from PySCF 2.15.1. Those are in def2-TZVP. The level with the largest share (71%) of the orbital that ωB97X-D3(BJ)'s ion lacks is moved to ωB97M-V's vertical ionisation energy, as is any that lies above that, and the others keep Hartree–Fock's energies, which are often too deep. The rates depend strongly on those levels, so they're rougher than the peak. It's the total over all the ions that a collision gives, but leaves out excitation followed by autoionisation. Orbitals of like energies are listed together. Atoms beyond Ne have that basis uncontracted, and SBKJC core potentials, after Huo and Kim (Chem. Phys. Lett. 319, 576). Ionisation from those cores is left out.", "on_G₀W₀'s_levels": "The same sum, on ωB97X-D3(BJ)'s orbitals in that basis, with their binding energies from PySCF's G₀W₀ (density-fitted, by analytic continuation), and with no level moved. Each estimates a band of the photoelectron spectrum, without spin–orbit coupling, though beyond about 20 eV a real band often breaks up into satellites. Levels that DFT puts deeper than 40 eV only keep DFT's energies, and are marked so. A level's make-up is Löwdin's, in the free atoms' orbitals. Each spin has levels of its own, which only roughly stand for the ion's multiplets.", "dipole_and_polarisability": "ωB97M-V without its VV10 term, in PySCF, with all electrons in x2c-TZVPPall and diffuse functions. The polarisability is the electronic part alone, from the dipole in small static fields."}, "checks_against_measurements": ["On 1 measured peak cross section of a transition metal's compound, BEB on Hartree–Fock's levels is off by 0.30 Å² (2.0%), but that is too few to judge. BEB on G₀W₀'s levels is off by 9.7%.", "The rates, and the cross sections away from the peak, aren't checked.", "On 23 measured first photoelectron bands of transition metals' compounds (mostly closed shells), G₀W₀ is off by a mean of 0.25 eV (2.6%) and at most 0.7 eV, which passes the limit of 5% that was set beforehand. Their deeper levels aren't checked.", "On 16 measured polarisabilities (of hydrides, halides, three metallocenes and OsO4), ωB97M-V is off by a mean of 0.31 Å³ (3.6%), which passes the limit of 6% that was set beforehand, as do its trends. It had no case like this one, so this counts as unchecked."], "vertical_ionisation_energy_eV": {"ωB97M-V": 7.94, "PBE0-D3(BJ)": 7.82, "r²SCAN-D4": 7.55, "B2GP-PLYP-D3(BJ)": 7.66, "CCSD(T)": 7.73}, "Hartree–Fock_orbitals_[binding_eV,kinetic_eV,electrons]": [[10.4, 40.1, 2], [12.1, 75.0, 1, "moved to the ionisation energy"], [12.4, 23.0, 3], [12.6, 22.7, 4], [12.8, 26.8, 1], [13.4, 28.1, 2], [14.1, 26.9, 2], [14.3, 28.0, 1], [14.5, 40.9, 1], [15.1, 31.2, 1], [15.5, 41.8, 1], [17.0, 26.4, 2], [17.5, 24.5, 2], [23.3, 33.9, 2], [28.6, 33.0, 2], [28.8, 16.8, 4], [49.2, 65.9, 1], [50.8, 65.1, 2], [52.3, 65.6, 2], [53.3, 65.7, 1], [80.7, 37.2, 1], [82.6, 37.2, 1], [305.9, 435.9, 4]], "BEB_cross_section_Å²": {"8 eV": 0.00326, "10 eV": 0.129, "12 eV": 0.415, "15 eV": 1.97, "20 eV": 5.46, "30 eV": 10.2, "50 eV": 14.1, "70 eV": 14.9, "100 eV": 14.4, "200 eV": 11.4, "500 eV": 6.7, "1000 eV": 4.06}, "its_peak": {"eV": 74, "Å²": 14.9}, "BEB_rate_coefficient_for_Maxwellian_electrons_m³_per_s": {"kT = 2 eV": {"value": 3.4e-16, "with_the_methods'_highest_and_lowest_ionisation_energies": [3.4e-16, 3.8e-16]}, "kT = 3 eV": {"value": 2.8e-15, "with_the_methods'_highest_and_lowest_ionisation_energies": [2.8e-15, 3e-15]}, "kT = 5 eV": {"value": 1.9e-14, "with_the_methods'_highest_and_lowest_ionisation_energies": [1.9e-14, 2e-14]}, "kT = 10 eV": {"value": 1e-13, "with_the_methods'_highest_and_lowest_ionisation_energies": [1e-13, 1e-13]}}, "on_G₀W₀'s_levels": {"G₀W₀_levels_[binding_eV,kinetic_eV,electrons,make-up]": [[8.2, 88.5, 1, "75% Ti 3d"], [9.7, 44.5, 1, "63% C 2p, 22% Ti 3d"], [9.8, 49.5, 1, "57% C 2p, 27% Ti 3d"], [11.7, 23.3, 4, "96% Cl 3p"], [11.9, 24.0, 4, "89% Cl 3p"], [12.4, 30.4, 2, "87% Cl 3p"], [13.0, 27.7, 1, "83% Cl 3p"], [13.0, 31.9, 1, "79% Cl 3p"], [13.6, 28.8, 2, "52% C 2p, 42% H 1s"], [14.3, 32.5, 2, "69% C 2p, 24% H 1s"], [15.9, 27.3, 2, "60% C 2p, 31% H 1s"], [16.4, 25.0, 2, "64% C 2p, 29% H 1s"], [20.8, 34.9, 2, "39% C 2s, 35% H 1s"], [24.0, 16.4, 2, "95% Cl 3s"], [24.5, 20.3, 2, "63% Cl 3s"], [24.8, 31.2, 2, "44% C 2s, 24% Cl 3s"], [43.3, 65.2, 1, "99% Ti 3p", "DFT's"], [44.7, 64.7, 4, "98% Ti 3p", "DFT's"], [45.2, 64.8, 1, "98% Ti 3p", "DFT's"], [69.8, 36.8, 2, "97% Ti 3s", "DFT's"], [280.1, 435.5, 4, "99% C 1s", "DFT's"]], "BEB_cross_section_Å²": {"10 eV": 0.123, "12 eV": 0.535, "15 eV": 2.74, "20 eV": 6.66, "30 eV": 11.9, "50 eV": 16.0, "70 eV": 16.7, "100 eV": 16.1, "200 eV": 12.6, "500 eV": 7.36, "1000 eV": 4.44}, "its_peak": {"eV": 71, "Å²": 16.7}, "BEB_rate_coefficient_for_Maxwellian_electrons_m³_per_s": {"kT = 2 eV": 4.4e-16, "kT = 3 eV": 3.6e-15, "kT = 5 eV": 2.4e-14, "kT = 10 eV": 1.2e-13}, "agreement": "Its first level, at 8.18 eV, is 3% above ωB97M-V's vertical ionisation energy. Its peak is 12% above that on Hartree–Fock's levels, and its rate at kT = 3 eV is 28% above theirs."}, "in_ωB97M-V": {"dipole_moment_D": 3.23, "mean_polarisability_Å³": 13.2}, "atoms_in_ωB97X-D3(BJ)_Å": "Ti 0.000 0.000 0.000; C -1.288 -0.915 -1.863; C 0.229 -0.774 -1.871; H -1.790 -0.306 -2.614; H -1.635 -1.945 -1.926; H -1.770 -0.556 -0.897; H 0.602 -0.079 -2.621; H 0.758 -1.724 -1.918; Cl 0.031 2.223 0.065; Cl 0.396 -1.463 1.628", "run_times": ["ωB97X-D3(BJ) relaxations of a neutral species, with its vibrations, and its single points in four functionals and with spin–orbit coupling, and its ions at that structure, its Hartree–Fock orbitals and its dipole in small fields, in PySCF (10 atoms): 2,337 s on 4 vCPUs (AMD EPYC).", "ωB97X-D3(BJ) single points of a neutral and its cation, with the neutral's Hartree–Fock orbitals and G0W0 levels, in PySCF (10 atoms): 210 s on 4 vCPUs (Intel Xeon)."]}